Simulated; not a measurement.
{"property": "migration barrier of a dopant or an impurity", "host": "ZnSe", "host_structure": "zinc-blende", "guest": "F", "defect": "interstitial F", "charge": -1, "unpaired_electrons": 0, "choice_of_charge": "A rough first look in r²SCAN tried the charges +1 and −1. This one was taken as the lowest of those over part of the gap. It needn't be the stable one at a given Fermi level.", "definition": "The highest point of the lowest path that was found on which the guest can travel without end in at least one direction, counted from the defect's lowest form (a form is a relaxed local minimum), at a fixed charge and spin. As for diffusion in equilibrium, the path needn't pass through that form, though a guest that starts there has to get out of it first. The guest may take a host atom's site while that atom stays beside it (within 3.3 Å for the lowest form, unless the path has a lower one, and about 4.7 Å on the way, or 0.3 Å more in the larger cell). It leaves out the energy to form the defect, and any trapping at others.", "method": "Plane-wave PAW DFT in our DFT code, on the host's r²SCAN lattice, with the supercell fixed and all atoms free. Forms were relaxed from many starts and joined by climbing-image elastic bands, in r²SCAN at 420 eV, in 64 sites with 2×2×2 k-points. The search then went on from its low forms and hops in 128 sites with one mean-value k-point. In all it took 36 relaxations and 7 bands in r²SCAN. r²SCAN's barrier is from single points on the deciding structures, at 520 eV with 2×2×2 k-points. HSE06's adds to each of those the change from r²SCAN to HSE06 in the 64-site cell, where both relaxed the forms and the bands. HSE06 had no search of its own. The barrier has no spin polarisation. Single points at 420 eV, with the searches' k-points, then tested the lowest form and the highest saddle against r²SCAN's triplet and, if that lay under 2.5 eV above, against a start with opposite spins. Warnings about magnetism can come from those. A charged cell has a uniform background, and no correction, which would nearly cancel in a barrier. There is no zero-point, thermal, spin–orbit or added dispersion term.", "known_errors": "Against measured barriers of interstitials, r²SCAN missed 13 in covalent semiconductors, mostly silicon, by 0.11 eV on average (at worst 0.75 too low); 5 of H, Li and He in TiO₂, SnO₂ and In₂O₃ by 0.42 eV on average (at worst 1.15 too low); and 10 loosely measured ones, most in nitrides, by 0.43 eV on average (at worst 1.15 too low). HSE06 did about as well. None was of a halogen or in HfO₂, ZrO₂ or Al₂O₃, and a measured barrier can include trapping or be along a harder direction. The search can miss a lower form or path. A second one, with other random starts and twice the effort, moved 3 of 97 barriers by over 0.1 eV. VASP, on the same structures, came within 0.02 eV of 18 r²SCAN barriers of closed-shell defects in hosts with a gap, on average, and 0.11 at worst.", "migration_barrier_eV": {"r2SCAN": 1.29, "HSE06": 1.23}, "r2SCAN_barrier_is_for_travel": "in all three dimensions", "directions": {"about": "These are r²SCAN's as relaxed, and those by extent count from form A. Directions and planes are in the conventional cell, and stand for their equivalents, which together may span more dimensions than one path does. All but the lowest had a lighter search, and so are upper bounds.", "r2SCAN_barriers_by_extent_of_travel_eV": {"in all three dimensions": 1.29}}, "path": {"about": "Structures and energies here are r²SCAN's as relaxed, before the final single points, and energies count from form A. A letter stands for all of a form's copies by symmetry, and a hop may be taken either way. Up to five of the lowest forms are listed, with those on the path. Other atoms than those named may lie well off their sites.", "forms": {"A": {"r2SCAN_energy_eV": 0.0, "is": "F between the sites. Nearest to the guest are 4 Zn at 2.22 to 2.23 Å."}}, "hops": [{"hop": 1, "between": ["A", "A"], "largest_moves": "F by 4.0 Å", "r2SCAN_energies_along_it_eV": [0.0, 0.17, 0.69, 1.13, 1.29, 1.2, 0.94, 0.54, 0.1, 0.0], "is_the_highest": true}], "a_sequence_of_hops_that_repeats": [1], "at_the_highest_saddle": "Nearest to the guest are 1 Zn at 2.01 Å."}, "r2SCAN_as_relaxed_by_sites_in_the_supercell_eV": {"64": 1.3, "128": 1.29, "64, for the larger cell's form and saddle": 1.3}, "structures": {"about": "The cells are the host's r²SCAN ones. The atoms are those within 4.5 Å of the guest, in Å from it, as r²SCAN relaxed them. The saddle needn't lie beside the lowest form.", "space_group": "F-43m (216)", "conventional_cell_ang": [[5.666, 0.0, 0.0], [0.0, 5.666, 0.0], [0.0, 0.0, 5.666]], "supercell_ang": [[0.0, 11.332, 11.332], [11.332, 0.0, 11.332], [11.332, 11.332, 0.0]], "lowest_form": ["F 0.00 0.00 0.00", "Zn -1.28 1.28 -1.28", "Zn 1.29 1.28 1.28", "Zn -1.29 -1.29 1.29", "Zn 1.29 -1.29 -1.29", "Se -2.95 0.00 0.00", "Se 0.01 -2.95 0.00", "Se 0.00 0.00 2.95", "Se 0.01 0.00 -2.95", "Se 0.01 2.95 0.00", "Se 2.96 0.00 0.00"], "highest_saddle": ["F 0.00 0.00 0.00", "Zn -0.01 0.00 -2.01", "Se 1.66 1.67 -1.09", "Se -1.67 -1.66 -1.09", "Zn -0.08 -2.73 0.41", "Zn 2.74 0.08 0.41", "Se 1.44 -1.44 1.88", "Se -1.44 1.45 1.88", "Zn -2.75 -0.07 0.41", "Zn 0.07 2.75 0.41", "Zn 0.00 0.01 3.23", "Se 1.37 -1.37 -3.68", "Se -1.37 1.37 -3.68"]}, "warnings_in_any_run_including_those_set_aside": {"cutoff_below_recommended": "The cutoff of 420 eV is below the recommended 500 eV.", "lost_moment": "An atom or the cell lost its initial magnetic moment."}, "run_times": ["a first look at one charge, with several r²SCAN relaxations side by side, in our DFT code (65 atoms): 933 s on 16 vCPUs (AMD EPYC).", "a stretch of the search, which is many r²SCAN relaxations and elastic bands, in our DFT code, 2 runs (65 to 129 atoms): 1,513 to 3,560 s each on 16 vCPUs (AMD EPYC).", "r²SCAN single point, in our DFT code, 2 runs (65 atoms): 75 to 103 s each on 16 vCPUs (AMD EPYC).", "r²SCAN single point, at the higher cutoff and on the finer mesh, in our DFT code, 2 runs (129 atoms): 185 to 211 s each on 16 vCPUs (AMD EPYC).", "relaxations in r²SCAN and then in HSE06, in our DFT code (65 atoms): 306 s on 16 vCPUs (AMD EPYC).", "elastic bands in r²SCAN and then in HSE06, with their ends' relaxations, in our DFT code (65 atoms): 1,396 s on 16 vCPUs (AMD EPYC).", "HSE06 single point, in our DFT code (65 atoms): 283 s on 16 vCPUs (AMD EPYC).", "r²SCAN single points that test a closed shell against spin-polarised states, in our DFT code, 3 runs (65 to 129 atoms): 196 to 323 s each on 16 vCPUs (AMD EPYC)."]}